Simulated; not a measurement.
{"formula": "Ba2Ta6O15(SeO3)2", "space_group": "C2/m", "property": "large polarons", "method": {"name": "r²SCAN, by Fröhlich's model and Feynman's solution of it, from the band masses, the Born charges and the vibrations at Γ", "program": "dft", "known_error": "In our tests on six simple semiconductors and halides, the electrons' coupling lay within 20% of the value that follows from measurements in five (listed by Devreese, arXiv:cond-mat/0004497) and was half of it in CuCl (whose measured phonon we took from memory), and holes, edges of d or f bands and compounds of Pb, Bi or Po weren't tested."}, "notes": ["Spin–orbit coupling is left out. Where an edge is made of the levels of Ta or Se, other than s levels, it can change that carrier's mass severalfold, and the other values change with the mass.", "Masses are in electron masses, at the polar phonons' energy from each band edge, and α is the Fröhlich coupling. The model leaves out short-range forces, which can trap a carrier whatever its α.", "Here k is in the reciprocal vectors of the cell that is given.", "The remaining notes are on the crystal's structure and ground state.", "In a wide-gap oxide of Ti, V, Nb, Ta, Mo or W, the gap in r²SCAN is typically 0 to 15% below the measured edge of absorption, by our tests.", "With spin–orbit coupling a gap in r²SCAN is usually too narrow, so it needn't be nearer the real one than the gap without."], "structure": {"cell": {"a": 16.606, "b": 5.667, "c": 9.633, "beta": 97.18}, "sites": [["Ba", "4i", 0.1355, 0, 0.5338], ["Ta", "4i", 0.0996, 0, 0.9188], ["Ta", "4i", 0.3215, 0, 0.83], ["Ta", "4i", 0.4818, 0, 0.3334], ["Se", "4i", 0.2729, 0, 0.2692], ["O", "2a", 0, 0, 0], ["O", "4h", 0, 0.2799, 0.5], ["O", "4i", 0.2073, 0, 0.842], ["O", "4i", 0.3548, 0, 0.396], ["O", "4i", 0.4136, 0, 0.7164], ["O", "8j", 0.0632, 0.2403, 0.7783], ["O", "8j", 0.1458, 0.2502, 0.0519], ["O", "8j", 0.2201, 0.229, 0.333]], "relaxed_in": "r²SCAN", "starting_structure": "a guess, made by putting other elements into another crystal's structure, and relaxing or resizing it with learned potentials"}, "values": {"electron_frohlich_coupling": null, "electron_polaron_binding_meV": null, "electron_polaron_mass_m_e": null, "hole_frohlich_coupling": 5.52, "hole_polaron_binding_meV": null, "hole_polaron_mass_m_e": null, "mean_longitudinal_polar_phonon_meV": 73}, "ground_state": {"method": "r²SCAN", "program": "dft", "energy_above_hull_meV_per_atom": 0, "magnetic_order": "none"}, "notes_on_the_results": {"notes": ["ε∞ is 4.23 and ε₀ is 26.8, and 1/ε∞ − 1/ε₀, as a mean over directions, is 0.199. The longitudinal polar modes that screen most lie between 37 and 116 meV. One mean stands for them only roughly.", "Electrons, at the zone-boundary point k = (0, 0, 0.5): the conductivity mass is 1.0, and α uses ⟨√m⟩² = 1.8, over 2 bands. Summed over the polar modes, α is 3.76, and with a mean phonon of 72 meV the length √(ħ/2mω) is 5.5 Å. The polaron is bound by 287 meV, and its mass is 3.1. With the band's anisotropy, the coupling adds to the polaron's mass, to first order, as α = 4.96 would in a round band. The bands' mixing, which is left out, would make the polaron heavier. By direction and band, the masses run from about 0.35 to 20 or more, so one mass stands for them only roughly. So heavy a carrier, with so short a length, may really be a small polaron, which this model doesn't describe. The conductivity mass and the polaron's mass are unsure, since they depend on how the band is interpolated and averaged between the calculated directions. The band is no ellipsoid, and by a rough estimate its warping could change the polaron's mass by over a fifth. None of these numbers for the electrons counts as a value, since in some directions their band turns back short of the energy at which its mass is fitted, so that the fitted masses jump from one direction to the next, and since in r²SCAN another valley at a point near k = (0.99, 0, −0.39), or a flat stretch of the band, lies within 0.05 eV of their edge, and the model leaves that out.", "Holes, at the zone-boundary point k = (1, 0, 0): the conductivity mass is 3.5, and α uses ⟨√m⟩² = 3.7. Summed over the polar modes, α is 5.52, and with a mean phonon of 72 meV the length √(ħ/2mω) is 3.8 Å. The polaron is bound by 437 meV, and its mass is 35. With the band's anisotropy, the coupling adds to the polaron's mass, to first order, as α = 7.31 would in a round band. By direction and band, the masses run from about 1.7 to 62 or more, so one mass stands for them only roughly. The polaron's binding and mass count as no value, since so strongly coupled a carrier may well trap itself and hop, which a large polaron's model doesn't describe. Another valley at a point near k = (0.77, 0.23, 0.22), 0.09 eV further from the gap, is left out.", "Each band within 0.12 eV of an edge is calculated out to 0.4 Å⁻¹ from it, and interpolated smoothly between the calculated directions. The conductivity mass is from the carriers' mean squared speed in those bands, by Boltzmann's weights. Their kT is set to two fifths of the phonons' energy, so that a parabolic band's current would be carried at that energy.", "For the coupling and the range of masses, a band is taken as a parabola in each direction, which understates α and the polaron's mass where it flattens further out. Where it doesn't reach the phonons' energy, the parabola is fitted where it comes nearest to that, and is rough. In the coupling, a split-off band counts by its Boltzmann factor at 300 K, or is left out if it's over 0.04 eV away and flat in some direction. A polaron's mass is the conductivity mass times the factor that Feynman's whole solution gives for the ellipsoid that best fits its band."]}, "run_times": {"this_property": ["r²SCAN DFPT Γ-point phonons, permittivity and Born charges with their ground state (31 atoms, 24 k-points, further k-points of its own for the field's response): 2.0 min on 16 vCPUs (Intel Xeon).", "r²SCAN single point with band energies, 7 runs (31 atoms, 24 k-points): from 7 s (bands at 20 k-points) to 57 s (bands at 105 k-points) on 16 vCPUs, summing to 2.7 min.", "Together these used 75 vCPU-minutes."]}}